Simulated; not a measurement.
{"formula": "Ba2MgTeO6", "space_group": "Fm-3m", "property": "surface energy and band edges", "of": {"face": "(1 0 0)", "termination": "half a plane of Ba, with O at 0.09 Å beneath it as cut"}, "method": {"name": "r²SCAN on a slab, with HSE06 for the band edges that are marked so", "program": "dft", "known_error": "In our tests on ten faces, ionisation energies were on average 0.4 eV off in HSE06 and 0.8 in r²SCAN, and up to 1.1 and 1.7 too low (MgO), and seven faces' affinities 0.3 and 0.4 eV off on average, and up to 0.9 and 1.2; the surface energy is untested."}, "notes": ["The band edges are the crystal's own, and leave out the face's states in the gap.", "The cut leaves half of one plane on each side, and a face that ends in a whole plane can have very different values.", "The cut breaks 36.2 Ba–O (2.88 Å) and 6.0 Mg–O (2.13 Å) bonds per nm², for the two new faces together.", "The slab is bare and stoichiometric. A learned potential (PET-OMat) chose its cut and starting positions, from which r²SCAN relaxed it, with its middle held. A reconstruction may have been missed.", "The values leave out spin–orbit coupling.", "The remaining notes are on the crystal's structure and ground state.", "The gap in r²SCAN is typically 20 to 30% too narrow, by our tests."], "values": {"surface_energy_J_per_m2": 1.3, "ionisation_energy_eV": 4.2, "electron_affinity_eV": 1.29, "ionisation_energy_hse06_eV": 4.95, "electron_affinity_hse06_eV": 1.01, "gap_at_face_eV": 2.58, "filled_surface_states_above_valence_top_eV": 0.33, "tensile_surface_stress_averaged_over_directions_N_per_m": 2.5, "outer_atoms_move_out_from_slab_middle_A": {"Ba": -0.19}}, "structure": {"cell": {"a": 8.138}, "sites": [["Ba", "8c", 0.25, 0.25, 0.25], ["Mg", "4a", 0, 0, 0], ["Te", "4b", 0.5, 0.5, 0.5], ["O", "24e", 0.2617, 0, 0]], "relaxed_in": "r²SCAN", "starting_structure": "a calculated one from the Materials Cloud three-dimensional crystals database, as copied in the data set Massive Atomic Diversity", "slab": {"atoms": 50, "thickness_A": 20.3, "surface_cell": {"a": 5.75, "b": 5.75, "gamma": 90.0}}}, "ground_state": {"method": "r²SCAN", "program": "dft", "energy_above_hull_meV_per_atom": 0, "magnetic_order": "none"}, "notes_on_the_results": {"notes": ["Another cut of this face gives 1.28 J/m², as the mean of its two sides."]}, "run_times": {"this_property": ["The learned potential PET-OMat, first guess at the structure, which DFT may not use (10 atoms): 9 s on 4 vCPUs (AMD EPYC).", "The learned potential PET-OMat, screening and relaxations of candidate slabs, 3 runs (at most 128 atoms): from 90 s (1 face) to 5.0 min (7 faces) on 16 vCPUs (AMD EPYC), summing to 8.4 min.", "r²SCAN relaxation in a fixed cell, 8 runs (cell with vacuum): from 12 s (30 atoms, 9 k-points, 4 steps) to 2.0 min (100 atoms, 6 k-points, 7 steps) on 16 vCPUs, summing to 4.5 min.", "r²SCAN single point, 11 runs: from 10 s (10 atoms, 96 k-points) to 80 s (40 atoms, 12 k-points, cell with vacuum) on 4 vCPUs (Intel Xeon), summing to 5.4 min.", "r²SCAN single point, 6 runs (cell with vacuum): from 9 s (60 atoms, 12 k-points) to 59 s (100 atoms, 12 k-points) on 16 vCPUs, summing to 2.7 min.", "r²SCAN single point with band energies, 4 runs (cell with vacuum): from 37 s (50 atoms, 25 k-points, bands at 17 k-points) to 2.0 min (100 atoms, 12 k-points, bands at 18 k-points) on 16 vCPUs (Intel Xeon), summing to 5.0 min.", "r²SCAN single point with band energies (10 atoms, 4×4×4 k-mesh, bands at 1 k-point): 6 s on 4 vCPUs (Intel Xeon).", "HSE06 single point (10 atoms, 4×4×4 k-mesh): 7 s on 16 vCPUs (AMD EPYC).", "HSE06 single point, 4 runs (cell with vacuum): from 34 s (30 atoms, 9 k-points) to 2.4 min (60 atoms, 6 k-points) on 16 vCPUs (Intel Xeon), summing to 4.7 min.", "Together these used 7.1 vCPU-hours.", "These runs were for 4 cuts of its faces together."]}}